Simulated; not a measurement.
{"formula": "K2NpSnBr8", "space_group": "P2/m", "property": "band gap", "method": {"name": "HSE06, without phonons or spin–orbit coupling", "program": "dft", "known_error": "We have no test on such magnets, and in our tests on four magnetic dioxides of actinides HSE06 missed the measured gap by 0.3 eV on average."}, "notes": ["The least direct gap is taken within one spin.", "HSE06 with spin–orbit coupling isn't set up here for magnets.", "Spin–orbit coupling, which is left out, splits a partly filled f shell, and may change this gap markedly.", "Coordinates of k are in the reciprocal axes of the conventional cell.", "The remaining notes are on the crystal's structure and ground state.", "A partly filled 5f shell has several states in r²SCAN, and a calculation can end in one that is up to 0.1 eV per atom above the lowest, with another gap and another ranking of the magnetic orders.", "The ground state's moments on neptunium are the spins alone, without the orbital moments that spin–orbit coupling brings. The real moments on neptunium, and their order, may be quite different, or they may vanish.", "r²SCAN puts the filled 5f levels of neptunium too high and the empty ones too low, so the real gap may be much wider than r²SCAN's, as it was by 1.5 to 2 eV in our tests of three dioxides.", "r²SCAN+rVV10 can choose the wrong magnetic order, or give one to a crystal that really has none."], "caution": "The crystal's structure or ground state is in some doubt; see the notes after the results.", "structure": {"cell": {"a": 6.544, "b": 8.915, "c": 7.602, "beta": 90.42}, "sites": [["K", "2i", 0, 0.2534, 0], ["Np", "1g", 0.5, 0, 0.5], ["Sn", "1h", 0.5, 0.5, 0.5], ["Br", "2m", 0.2835, 0, 0.1888], ["Br", "2n", 0.2664, 0.5, 0.1843], ["Br", "4o", 0.2553, 0.2299, 0.6282]], "relaxed_in": "r²SCAN+rVV10", "starting_structure": "a calculated one from the Alexandria database"}, "values": {"band_gap_eV": 1.47, "gap_type": "indirect", "valence_top_at": "zone-boundary point k = (0.5, 0.5, 0)", "conduction_bottom_at": "zone-boundary point k = (0, 0, 0.5)", "least_direct_gap_eV": 1.51, "least_direct_gap_at": "zone-boundary point k = (0.5, 0.5, 0)", "band_gap_with_spin_orbit_eV": null}, "ground_state": {"method": "r²SCAN+rVV10", "program": "dft", "energy_above_hull_meV_per_atom": null, "band_gap_eV": 0.67, "magnetic_order": "ferromagnetic", "kind_of_order_is_decided_in_this_method": false}, "notes_on_the_results": {"notes": ["Both edges belong to the majority spin.", "The remaining notes are on the crystal's structure and ground state.", "The magnetic order is undecided, since the lowest states are too close to rank with confidence.", "The f electrons can settle in several states here, and a plain start needn't reach the lowest. So after a first relaxation and search of the magnetic orders, the DFT code searched for it, on coarse settings and with no symmetry imposed. The r²SCAN+rVV10 structure and order were then found again, starting from that search's orbitals. A lower state may still exist, as in a larger cell. The crystal isn't compared with competing phases, since their orbitals weren't searched in that way. The ground state wasn't run with spin–orbit coupling, since such a run can't be started from chosen orbitals here."]}, "run_times": {"this_property": ["HSE06 single point with band energies, 3 runs (12 atoms, 20 k-points, bands at 8 k-points, spin-polarised): 9.3 to 14 min each on 16 vCPUs (Intel Xeon), summing to 34 min.", "PBEsol+U single point (12 atoms, 8 k-points, spin-polarised): 2.1 min on 4 vCPUs (Intel Xeon).", "PBEsol+U single point (12 atoms, 8 k-points, spin-polarised): 6 s on 16 vCPUs (Intel Xeon).", "PBEsol+U search for the lowest filling of the orbitals (12 atoms, 8 k-points, spin-polarised, light settings): 9.6 min on 4 vCPUs (Intel Xeon).", "Together these used 9.9 vCPU-hours."]}}